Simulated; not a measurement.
{"formula": "Rb3Y3PtO8", "space_group": "R-3m", "property": "relaxed structure and formation energy", "method": {"name": "r²SCAN", "program": "dft", "known_error": "On oxides and halides in our tests, it missed measured formation enthalpies by 0.07 eV per atom and volumes by 1% on average. Its competing phases and elements may have used any of our builds. Put on one zero, their energies agreed within 0.13 meV per atom in nine of ten, but about one magnetic run in fifty ended in another state."}, "notes": ["A learned potential took the relaxation's first steps, and DFT finished it. No distortion of lower symmetry was looked for, except any that an order of spins or orbitals brings, so the crystal may be unstable against one.", "The values with spin–orbit coupling rest on a further run, with no atom moved. All the others leave it out.", "The hull is built from a list of measured and predicted phases of these elements, in the same method. Most of those were relaxed by a learned potential and then loosely by DFT, which in a few left the potential's cell as it was.", "In our tests the cohesive energies of 22 transition metals missed by 0.4 eV per atom on average, and a compound carries its elements' errors in proportion.", "A label such as O1 counts that element's sites, in the structure's order.", "The formation energy is relative to bcc Rb, hcp Y (ferromagnetic in r²SCAN, unlike the real metal; the moments lower that metal by about 40 meV per Y atom), fcc Pt and O₂ molecules.", "Our list of phases has no other structure of this formula, so none was compared.", "In our tests on compounds of Rh, Ir, Pd, Pt or Au with oxygen or a halogen, the gap in r²SCAN was typically 30 to 50% narrower than HSE06's, which may itself be too wide.", "With spin–orbit coupling a gap in r²SCAN is usually too narrow, so it needn't be nearer the real one than the gap without."], "structure": {"cell": {"a": 6.768, "c": 19.565}, "sites": [["Rb", "9d", 0.5, 0, 0.5], ["Y", "9e", 0.5, 0, 0], ["Pt", "3a", 0, 0, 0], ["O", "6c", 0, 0, 0.2762], ["O", "18h", 0.1539, 0.8461, 0.0551]], "relaxed_in": "r²SCAN", "before_relaxation": {"source": "a calculated one from the Alexandria database", "space_group": "R-3m", "cell": {"a": 6.84, "c": 19.751}, "sites": [["Rb", "9d", 0.5, 0, 0.5], ["Y", "9e", 0.5, 0, 0], ["Pt", "3a", 0, 0, 0], ["O", "6c", 0, 0, 0.2761], ["O", "18h", 0.1545, 0.8455, 0.0554]]}}, "values": {"formation_energy_eV_per_atom": -2.505, "energy_above_hull_meV_per_atom": 44, "cohesive_energy_eV_per_atom": 5.37, "band_gap_eV": 2.05, "gap_is_direct": true, "least_direct_gap_eV": 2.05, "density_g_per_cm3": 5.43, "volume_Å3_per_atom": 17.25, "magnetic_order": "none", "formation_energy_with_spin_orbit_eV_per_atom": -2.513, "band_gap_with_spin_orbit_eV": 1.94, "least_direct_gap_with_spin_orbit_eV": 1.94, "dimensions_of_bonding": 3, "is_polar": false, "nearest_neighbours_Å": {"Pt–O": 2.1, "Y–O": 2.25, "Rb–O": 2.88}, "neighbours": {"Rb": "6 O (4 at 2.88 and 2 at 2.90 Å)", "Y": "6 O (2 at 2.25 and 4 at 2.30 Å) [YO₆ octahedron, angles 75 to 105°]", "Pt": "6 O at 2.10 Å [PtO₆ octahedron, angles 84 to 96°]", "O1": "3 Y at 2.25 Å and 3 Rb at 2.90 Å", "O2": "1 Pt at 2.10 Å, 2 Y at 2.30 Å and 2 Rb at 2.88 Å"}, "shortest_distances_of_other_pairs_Å": {"Rb–Rb": 3.38, "Y–Y": 3.38, "Y–Pt": 3.38, "Rb–Y": 3.8, "Rb–Pt": 3.8}, "lowest_mixture_of_other_formulas": [{"formula": "Y2O3", "space_group": "Ia-3", "share_of_atoms": 0.4, "formation_energy_eV_per_atom": -3.871, "structure_is_from": "the Materials Project"}, {"formula": "Rb3PtO4", "space_group": "I4/mmm", "share_of_atoms": 0.32, "formation_energy_eV_per_atom": -1.207, "structure_is_from": "OQMD"}, {"formula": "RbYO2", "space_group": "R-3m", "share_of_atoms": 0.16, "formation_energy_eV_per_atom": -2.955, "structure_is_from": "the Materials Project"}, {"formula": "Rb3Pt2O4", "space_group": "Cmcm", "share_of_atoms": 0.12, "formation_energy_eV_per_atom": -1.184, "structure_is_by_analogy": true}], "energy_above_that_mixture_meV_per_atom": 44}, "notes_on_the_results": {"notes": ["Through its 6 O, Y shares edges with 4 Y and 2 Pt. Through its 6 O, Pt shares edges with 6 Y. That count leaves out Rb.", "No moments survive from a start with parallel spins.", "The band gap is direct, at the zone-boundary point k = (0, 0.5, 1). Here k is in the reciprocal axes of the conventional cell."]}, "run_times": {"relaxation_and_ground_state": ["The learned potential PET-MAD, first guess at the structure, which DFT may not use (15 atoms): 12 s on 4 vCPUs (AMD EPYC).", "r²SCAN single point, 3 runs (15 atoms): from 11 s (25 k-points) to 22 s (50 k-points, spin-polarised) on 4 vCPUs (Intel Xeon), summing to 54 s.", "r²SCAN relaxation (15 atoms, 50 k-points, 5 steps): 24 s on 4 vCPUs (Intel Xeon).", "r²SCAN single point with band energies, 2 runs (15 atoms, 50 k-points): 9 s (bands at 5 k-points) and 12 s (bands at 33 k-points) on 4 vCPUs (Intel Xeon).", "r²SCAN+SOC single point with band energies, 2 runs (15 atoms, 25 k-points): 10 s (bands at 8 k-points) and 11 s (with a search for the band edges over many further k-points) on 16 vCPUs (Intel Xeon).", "Together these used 13 vCPU-minutes."]}}